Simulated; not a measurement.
{"formula": "K3Co2F7", "space_group": "C2", "property": "magnetic ground state among collinear orders", "method": {"name": "r²SCAN+U (U = 2.3 eV on Co)", "program": "dft", "known_error": "On oxides and halides with a U in our tests, it told rightly whether a magnet has a net moment or is an antiferromagnet in 158 of 184, missed measured ordered moments by 0.3 μB on average, and gave an order to 10 of 11 that really have none. Its competing phases and elements may have used one too. Put on one zero, their energies agreed within 0.13 meV per atom in nine of ten, but about one magnetic run in fifty ended in another state."}, "notes": ["The moments are spins alone, and a site's is that within a sphere whose radius is about 0.4 of its atom's shortest bond.", "A label such as F4 counts that element's sites, in the structure's order.", "In our tests on five chlorides and bromides, the gap in r²SCAN with a U was up to 1.5 eV too narrow. We have tested no fluoride, whose gap may be several eV too narrow.", "With a U, an order of the d orbitals can distort a crystal far more than it really does."], "caution": "Some of these results are doubtful; see the notes after them.", "values": {"magnetic_order": "antiferromagnetic", "kind_of_order_is_decided_in_this_method": true, "net_moment_μB_per_formula_unit": 0.0, "site_moments_μB": {"Co": [2.62, -2.62], "F4": [0.03, -0.03]}, "list_of_orders": [{"order": "the ground state's order (spins opposed in all of the Co–Co pairs at 4.07 Å, all at 4.09 Å, all at 7.07 Å and half at 7.09 Å)", "energy_meV_per_magnetic_atom": -41}, {"order": "spins opposed in all of the Co–Co pairs at 4.07 Å, none at 4.09 Å, none at 7.07 Å and half at 7.09 Å", "energy_meV_per_magnetic_atom": -35}, {"order": "spins opposed in half of the Co–Co pairs at 4.07 Å, all at 4.09 Å, none at 7.07 Å and half at 7.09 Å", "energy_meV_per_magnetic_atom": -25}, {"order": "spins opposed in half of the Co–Co pairs at 4.07 Å, none at 4.09 Å, all at 7.07 Å and half at 7.09 Å", "energy_meV_per_magnetic_atom": -17.9}, {"order": "parallel spins", "energy_meV_per_magnetic_atom": 0}]}, "structure": {"cell": {"a": 21.519, "b": 4.065, "c": 4.065, "beta": 100.87}, "sites": [["K", "2a", 0, 0, 0], ["K", "4c", 0.1844, 0.0068, 0.1819], ["Co", "4c", 0.0967, 0.5039, 0.5972], ["F", "2b", 0, 0.5075, 0.5], ["F", "4c", 0.0951, 0.0037, 0.5958], ["F", "4c", 0.0951, 0.5034, 0.096], ["F", "4c", 0.1923, 0.5004, 0.6957]], "relaxed_in": "r²SCAN+U (U = 2.3 eV on Co)", "starting_structure": "a calculated one from the Materials Project"}, "ground_state": {"method": "r²SCAN+U", "program": "dft", "energy_above_hull_meV_per_atom": 0}, "notes_on_the_results": {"notes": ["By their coarse meshes of k-points, the list's energies can be several meV off.", "The crystal's structure is within 0.1 Å of space group I4/mmm.", "The crystal's relaxation began in space group I4/mmm with 12 atoms in the primitive cell, and didn't keep that symmetry.", "Spins are opposed in all of the Co–Co pairs at 4.07 Å and in all at 4.09 Å. The spins form (111) layers 1.1 to 1.7 Å apart, two up and two down. In the usual tetragonal axes of the undistorted crystal, they are (112) layers. The pairs that F bridges at over 140° are Co–F–Co at 4.07 Å (178°) and 4.09 Å (179°), all opposed.", "This is the lowest state found from 13 collinear starts. The list's distances and energies, per Co, are from rougher runs with fewer k-points, on the structure relaxed from parallel spins. With the two compared states relaxed and with the full k-points, this state lies 42 meV per Co below parallel spins. The list leaves out further states, from −7.6 up.", "The electrons with a U may settle in several states, and this is the lowest that a search found in this cell. The orbitals with a U have less symmetry than the starting structure, and the atoms were free to follow. A run that starts from free atoms' orbitals, with high parallel spins, ends instead in another insulating state. Before DFT's relaxation, which may have begun from a structure that a learned potential had relaxed, that lies 34 meV per atom above the lowest state that a search of the orbitals finds."]}}